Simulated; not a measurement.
{"material": "amorphous SiTiO₄ on 3C-SiC", "family": "amorphous insulators on silicon, germanium and other cubic channels", "design": {"channel": "3C-SiC", "host": "Si", "guest": "Ti", "share": 0.5, "nitrogen": 0}, "what": "one cell of amorphous SiTiO₄", "formula": "Ti18O72Si18", "method": "Quenched from the melt with the learned potential PET-MAD, which also gave the vibrations, and relaxed with its cell in r²SCAN (our DFT code). The gap with vibrations is from one snapshot, so its difference from the gap at rest is noisy. A gap is at Γ. It passes over one filled level for every 20 anions, and up to as many empty ones that are spread over fewer than ten atoms. The optical permittivity is from r²SCAN in VASP.", "check_against_measurements": {"summary": "This method failed its check, against internal photoemission from one group on 12 channels and photoemission from seven groups on silicon. Between channels, a change in the insulator's conduction edge over the channel's valence edge was 0.68 eV off (root mean square), where 0.5 was allowed and predicting no change gives 0.70. A change of insulator was 0.69 eV off for electrons, against 0.64, and 0.87 for holes, against 0.92. Without silica, both were about twice as far off as predicting no change. Against internal photoemission, the conduction edges of insulators other than silica lay 0.5 eV too low on silicon, on average, and 0.5 eV too high on germanium. Barriers for holes were 0.7 eV too high on average, and Al₂O₃'s and HfO₂'s on silicon 0.9 to 2.3 eV too high. Nine of the alloy channels weren't compared, SiGe among them. The channel's gap, which the barrier for electrons subtracts, is unchecked, as are the density, the permittivity and the bonds.", "properties": {}}, "caveats": ["By our own rule, a cell is partly crystallised if its cations' strongest Bragg peak is over half a perfect crystal's. Glassy ones have 0.15 to 0.4 of it, and some lie between.", "The hybrid's gaps of these glasses can miss those of real films by about 2 eV either way. Silica's is 9.9 eV against a measured 8.9 (Afanas'ev and Stesmans, 2000)."], "quench_ps": 13.8, "partly_crystallised": false, "density_g_cm3": 2.476, "optical_permittivity_zz": 2.861, "gap_ev": {"r2scan": 4.051, "hse06": 5.19, "dielectric_dependent_pbe0": 7.117, "dielectric_dependent_pbe0_with_vibrations": 6.755}, "cations": {"Si": {"anions_around": 4.0, "median_bond_angstrom": 1.62}, "Ti": {"anions_around": 4.5, "median_bond_angstrom": 1.832}}, "largest_force_left_ev_angstrom": 0.042, "structure_from_learned_potential": {"lattice_angstrom": [[11.881, 0.0, 0.0], [0.0, 11.881, 0.0], [0.0, 0.0, 11.881]], "sites_fractional": [["Ti", 0.2138, 0.2459, 0.1596], ["Si", 0.722, 0.9736, 0.2848], ["Ti", 0.2128, 0.047, 0.0094], ["O", 0.1464, 0.6084, 0.4223], ["Si", 0.888, 0.0205, 0.671], ["O", 0.1074, 0.5796, 0.1799], ["Si", 0.6892, 0.5258, 0.9212], ["O", 0.1822, 0.9146, 0.5043], ["O", 0.5362, 0.5385, 0.2249], ["O", 0.0686, 0.2908, 0.134], ["O", 0.4661, 0.847, 0.9678], ["Ti", 0.3937, 0.3913, 0.5212], ["O", 0.4781, 0.3899, 0.6471], ["O", 0.2391, 0.8937, 0.9686], ["O", 0.8279, 0.8983, 0.6882], ["O", 0.6146, 0.2175, 0.7893], ["O", 0.1486, 0.082, 0.1319], ["O", 0.794, 0.5886, 0.8604], ["Si", 0.5783, 0.6836, 0.491], ["Ti", 0.3284, 0.7715, 0.9456], ["Si", 0.6559, 0.5035, 0.1707], ["Si", 0.5187, 0.2074, 0.3311], ["O", 0.8747, 0.2753, 0.2424], ["O", 0.3449, 0.1197, 0.5655], ["Ti", 0.7335, 0.2303, 0.187], ["O", 0.4331, 0.0909, 0.7751], ["O", 0.5324, 0.0097, 0.5877], ["Si", 0.5923, 0.8723, 0.9116], ["Ti", 0.2639, 0.1949, 0.4573], ["O", 0.0157, 0.9671, 0.3707], ["O", 0.5237, 0.1547, 0.9776], ["O", 0.88, 0.8241, 0.466], ["O", 0.3786, 0.7066, 0.8118], ["O", 0.6563, 0.8657, 0.0332], ["O", 0.6082, 0.7783, 0.8138], ["Ti", 0.0862, 0.4112, 0.6353], ["O", 0.7246, 0.3936, 0.9209], ["Ti", 0.2462, 0.5463, 0.1374], ["O", 0.4931, 0.2131, 0.1948], ["Ti", 0.5348, 0.9537, 0.4447], ["Ti", 0.8329, 0.5419, 0.7191], ["O", 0.1866, 0.5302, 0.6272], ["O", 0.4002, 0.8817, 0.4552], ["O", 0.2875, 0.6494, 0.0244], ["O", 0.2523, 0.2207, 0.3019], ["Ti", 0.5378, 0.8742, 0.1341], ["Ti", 0.6179, 0.331, 0.6841], ["O", 0.641, 0.2547, 0.56], ["O", 0.4845, 0.0815, 0.3734], ["O", 0.5746, 0.5455, 0.8466], ["O", 0.8081, 0.6688, 0.6365], ["Ti", 0.0361, 0.61, 0.3182], ["O", 0.3232, 0.1655, 0.0557], ["O", 0.9034, 0.604, 0.4027], ["O", 0.6804, 0.602, 0.4561], ["O", 0.9375, 0.0787, 0.782], ["O", 0.6531, 0.226, 0.3431], ["O", 0.6113, 0.9947, 0.8555], ["O", 0.0942, 0.2807, 0.7188], ["O", 0.7834, 0.2198, 0.0419], ["O", 0.1304, 0.1279, 0.4712], ["Si", 0.4526, 0.1343, 0.091], ["O", 0.4911, 0.684, 0.388], ["O", 0.6656, 0.3693, 0.1632], ["Si", 0.2981, 0.858, 0.5453], ["Ti", 0.0264, 0.1954, 0.8242], ["Si", 0.4565, 0.6417, 0.2631], ["O", 0.3505, 0.5304, 0.4835], ["O", 0.0092, 0.7598, 0.2898], ["O", 0.667, 0.5651, 0.0492], ["O", 0.5277, 0.6494, 0.6131], ["O", 0.3412, 0.9201, 0.6609], ["O", 0.0232, 0.3765, 0.5028], ["Si", 0.2385, 0.601, 0.5232], ["Ti", 0.7364, 0.1563, 0.4895], ["Si", 0.9621, 0.3615, 0.1728], ["O", 0.7532, 0.5542, 0.2518], ["O", 0.7888, 0.0967, 0.6195], ["O", 0.7151, 0.0738, 0.1959], ["O", 0.2776, 0.7256, 0.5623], ["O", 0.8331, 0.899, 0.2664], ["O", 0.3294, 0.5973, 0.2553], ["O", 0.4537, 0.0032, 0.1283], ["O", 0.4432, 0.2954, 0.4069], ["O", 0.6073, 0.8957, 0.2767], ["O", 0.2544, 0.3271, 0.5354], ["Si", 0.4125, 0.0381, 0.6506], ["Si", 0.0799, 0.0024, 0.4847], ["Si", 0.5481, 0.1162, 0.8486], ["Ti", 0.7846, 0.8032, 0.5784], ["O", 0.7917, 0.4191, 0.4293], ["O", 0.2646, 0.3927, 0.1284], ["O", 0.9721, 0.4848, 0.7049], ["O", 0.9262, 0.2918, 0.8868], ["O", 0.8942, 0.4127, 0.067], ["O", 0.4676, 0.7477, 0.1767], ["Si", 0.7822, 0.5485, 0.3847], ["Si", 0.9369, 0.8592, 0.3452], ["O", 0.9955, 0.0016, 0.5895], ["O", 0.7304, 0.436, 0.6845], ["Si", 0.8312, 0.3286, 0.9754], ["O", 0.704, 0.0138, 0.4171], ["Ti", 0.5164, 0.6641, 0.7662], ["Ti", 0.9165, 0.3405, 0.4019], ["O", 0.6338, 0.8102, 0.5091], ["O", 0.9866, 0.439, 0.2834], ["O", 0.135, 0.1266, 0.9058], ["O", 0.8715, 0.2006, 0.4451]]}, "structure_after_r2scan": {"lattice_angstrom": [[12.048, 0.136, -0.107], [0.136, 11.785, 0.02], [-0.107, 0.02, 11.9]], "sites_fractional": [["Ti", 0.2173, 0.2476, 0.1613], ["Si", 0.7202, 0.9706, 0.2861], ["Ti", 0.2155, 0.0472, 0.0107], ["O", 0.1452, 0.6048, 0.4228], ["Si", 0.8967, 0.0169, 0.6701], ["O", 0.1091, 0.5794, 0.1821], ["Si", 0.6834, 0.5233, 0.921], ["O", 0.188, 0.9249, 0.4922], ["O", 0.5346, 0.5351, 0.2244], ["O", 0.0715, 0.288, 0.135], ["O", 0.463, 0.8444, 0.9685], ["Ti", 0.3957, 0.3909, 0.5167], ["O", 0.4797, 0.3849, 0.6443], ["O", 0.2399, 0.8938, 0.9659], ["O", 0.8374, 0.8955, 0.6898], ["O", 0.613, 0.2131, 0.7877], ["O", 0.1566, 0.0778, 0.1349], ["O", 0.7847, 0.5887, 0.8624], ["Si", 0.5819, 0.6842, 0.4918], ["Ti", 0.3276, 0.7694, 0.945], ["Si", 0.6534, 0.5036, 0.1704], ["Si", 0.5232, 0.2116, 0.3285], ["O", 0.8802, 0.2703, 0.2424], ["O", 0.3427, 0.12, 0.5598], ["Ti", 0.7393, 0.2281, 0.1878], ["O", 0.43, 0.0939, 0.7713], ["O", 0.531, 0.0096, 0.589], ["Si", 0.5865, 0.8678, 0.914], ["Ti", 0.2523, 0.1947, 0.4579], ["O", 0.0082, 0.9691, 0.3714], ["O", 0.5176, 0.159, 0.9742], ["O", 0.8818, 0.822, 0.4685], ["O", 0.3771, 0.7064, 0.8111], ["O", 0.6513, 0.8596, 0.0358], ["O", 0.6039, 0.7733, 0.817], ["Ti", 0.0802, 0.4201, 0.642], ["O", 0.7233, 0.3907, 0.9226], ["Ti", 0.2468, 0.5486, 0.1413], ["O", 0.4933, 0.2163, 0.1926], ["Ti", 0.5353, 0.9548, 0.4462], ["Ti", 0.8264, 0.5421, 0.7231], ["O", 0.1834, 0.534, 0.6296], ["O", 0.4027, 0.8826, 0.4533], ["O", 0.2889, 0.6484, 0.0269], ["O", 0.2577, 0.218, 0.3039], ["Ti", 0.536, 0.872, 0.1355], ["Ti", 0.6185, 0.3281, 0.6826], ["O", 0.6457, 0.2537, 0.5587], ["O", 0.4907, 0.0858, 0.3734], ["O", 0.5699, 0.5404, 0.8445], ["O", 0.8039, 0.6689, 0.6368], ["Ti", 0.0357, 0.6083, 0.3183], ["O", 0.3222, 0.169, 0.0561], ["O", 0.9028, 0.6027, 0.3989], ["O", 0.6849, 0.6034, 0.4572], ["O", 0.9465, 0.0787, 0.7795], ["O", 0.6568, 0.2253, 0.341], ["O", 0.6029, 0.9914, 0.8587], ["O", 0.0955, 0.2867, 0.7223], ["O", 0.7874, 0.2159, 0.0433], ["O", 0.1171, 0.1361, 0.4696], ["Si", 0.4521, 0.138, 0.089], ["O", 0.494, 0.6815, 0.3889], ["O", 0.6703, 0.3685, 0.164], ["Si", 0.2995, 0.8615, 0.539], ["Ti", 0.0276, 0.1987, 0.8242], ["Si", 0.4566, 0.6399, 0.2647], ["O", 0.3497, 0.5338, 0.4896], ["O", 0.0099, 0.7599, 0.2921], ["O", 0.6593, 0.5638, 0.0478], ["O", 0.5308, 0.6504, 0.612], ["O", 0.3416, 0.9212, 0.6565], ["O", 0.0186, 0.3821, 0.5096], ["Si", 0.2361, 0.6024, 0.5254], ["Ti", 0.7409, 0.1561, 0.4868], ["Si", 0.964, 0.3567, 0.1741], ["O", 0.7485, 0.5588, 0.2499], ["O", 0.7971, 0.0934, 0.6155], ["O", 0.7157, 0.072, 0.1967], ["O", 0.2729, 0.7299, 0.5583], ["O", 0.8296, 0.893, 0.2679], ["O", 0.3308, 0.5978, 0.2589], ["O", 0.4556, 0.0057, 0.1259], ["O", 0.4539, 0.3069, 0.4], ["O", 0.6071, 0.8953, 0.2765], ["O", 0.2573, 0.3301, 0.5278], ["Si", 0.4114, 0.0387, 0.6476], ["Si", 0.0779, 0.0057, 0.4818], ["Si", 0.5432, 0.1163, 0.8473], ["Ti", 0.7861, 0.8058, 0.5787], ["O", 0.7926, 0.4178, 0.4227], ["O", 0.2652, 0.3928, 0.1321], ["O", 0.9683, 0.4917, 0.7141], ["O", 0.9231, 0.2919, 0.8858], ["O", 0.894, 0.4092, 0.0684], ["O", 0.4656, 0.7468, 0.1787], ["Si", 0.7825, 0.5501, 0.3819], ["Si", 0.9348, 0.8579, 0.3479], ["O", 0.0032, 0.995, 0.5911], ["O", 0.7288, 0.4346, 0.6862], ["Si", 0.8312, 0.3256, 0.9767], ["O", 0.7059, 0.0112, 0.4182], ["Ti", 0.5128, 0.6626, 0.7647], ["Ti", 0.9188, 0.3399, 0.4032], ["O", 0.6344, 0.8121, 0.5087], ["O", 0.9884, 0.4354, 0.2838], ["O", 0.1353, 0.1336, 0.9114], ["O", 0.8742, 0.2001, 0.4444]]}, "run_times": ["r²SCAN and HSE06 on the channel's crystal in our DFT code (8 atoms): 9 s on 16 vCPUs (AMD EPYC).", "melt, quench and vibrations of the glass with PET-MAD, 6 runs (108 atoms): 1,523 to 1,794 s each on 4 vCPUs (AMD EPYC).", "r²SCAN relaxation of the glass in our DFT code, 6 runs (108 atoms): 120 to 545 s each on 16 vCPUs (AMD EPYC, Intel Xeon).", "levels of the glass in our DFT code, once with HSE06 and twice with dielectric-dependent PBE0, 6 runs (108 atoms): 301 to 599 s each on 16 vCPUs (AMD EPYC, Intel Xeon).", "melt and quench of the insulator on the channel with PET-MAD, 10 runs (240 atoms): 1,081 to 1,509 s each on 16 vCPUs (AMD EPYC).", "r²SCAN relaxation of the stack in our DFT code, 10 runs (240 atoms): 93 to 221 s each on 16 vCPUs (AMD EPYC, Intel Xeon)."]}